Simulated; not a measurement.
{"formula": "YbAl3CmO7", "space_group": "Cmm2", "property": "band gap", "method": {"name": "HSE06, without phonons or spin–orbit coupling", "program": "dft", "known_error": "We have no test on such magnets, and in our tests on four magnetic dioxides of actinides HSE06 missed the measured gap by 0.3 eV on average."}, "notes": ["Whether the gap is direct is judged in the zone of the magnetic cell, which is twice as large as the crystal's primitive cell and folds its bands.", "HSE06 with spin–orbit coupling isn't set up here for magnets.", "Spin–orbit coupling, which is left out, may change this gap.", "The remaining notes are on the crystal's structure and ground state.", "Nearly all the compounds of Cm from which the hull is built are copies of like elements' compounds, so a missing competing phase is likelier than usual.", "r²SCAN binds trivalent Yb too weakly, by about 0.6 eV for each Yb atom beyond its usual error, and divalent YbCl₂ by 0.4, in our tests against measurement.", "r²SCAN can choose the wrong magnetic order in a metal."], "caution": "The crystal's structure or ground state is in some doubt; see the notes after the results.", "structure": {"cell": {"a": 10.89, "b": 11.041, "c": 5.1}, "sites": [["Yb", "4d", 0.1594, 0, 0], ["Al", "4c", 0.25, 0.25, 0.48], ["Al", "4d", 0.3541, 0, 0.4441], ["Al", "4e", 0, 0.1421, 0.5249], ["Cm", "4e", 0, 0.3373, 0.9739], ["O", "2a", 0, 0, 0.6704], ["O", "2b", 0, 0.5, 0.2999], ["O", "4d", 0.3619, 0, 0.7843], ["O", "4e", 0, 0.1432, 0.1855], ["O", "8f", 0.1237, 0.2165, 0.6805], ["O", "8f", 0.2126, 0.375, 0.284]], "relaxed_in": "r²SCAN", "starting_structure": "a guess, made by putting other elements into another crystal's structure, with its cell estimated from like compounds, by learned potentials and a fit to DFT's volumes"}, "values": {"band_gap_eV": 1.15, "gap_type": "direct", "least_direct_gap_eV": 1.15, "band_gap_with_spin_orbit_eV": null}, "ground_state": {"method": "r²SCAN", "program": "dft", "energy_above_hull_meV_per_atom": 24, "band_gap_eV": 0.0, "band_gap_with_spin_orbit_eV": 0.0, "magnetic_order": "antiferromagnetic"}, "notes_on_the_results": {"notes": ["The structure was relaxed as a metal's, since r²SCAN leaves it no gap.", "The remaining notes are on the crystal's structure and ground state.", "r²SCAN puts ytterbium's filled 4f states too high, which often closes a gap. In that functional the crystal's electrons nearly fill whole bands, so the real one may well be a semiconductor.", "Spin–orbit coupling takes the ground state's density of states at the Fermi level from 0.27 to 0.42 per eV per atom."]}, "run_times": {"this_property": ["HSE06 single point with band energies (48 atoms, 24 k-points, bands at 8 k-points, spin-polarised): 56 min on 32 vCPUs (Intel Xeon)."]}}